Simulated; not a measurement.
{"formula": "Zr2VFe3", "space_group": "R-3m", "property": "surface energy and work function", "of": {"face": "(0 1 -1 2)", "terminations": ["Zr, with 2 Fe at 0.90 Å beneath it as cut", "VFe, with Zr at 0.89 Å beneath it as cut"]}, "method": {"name": "r²SCAN on a slab", "program": "dft", "known_error": "In our r²SCAN tests on four faces of Fe and Ni, work functions were 0.25 to 1.0 eV too low, and Fe's mean surface energy matched measurement; other magnets' are untested."}, "notes": ["The slab was started in the crystal's magnetic order, and no other was tried at the face.", "The surface stress is rough: in our test on one face of a metal, it went from 0.8 to 1.9 N/m with the mesh and the thickness.", "The moments are sizes, for each element's outermost atoms, however deep those lie. Each is within a sphere whose radius is about 0.4 of its atom's shortest bond, so a change in that bond at the face changes the value by that alone.", "The slab's two sides differ, so its energy and stress are their means, and any pair of numbers is in the order of the terminations.", "The slab is bare and stoichiometric. A learned potential (PET-OMat) chose its cut and starting positions, from which r²SCAN relaxed it, with its middle held. A reconstruction may have been missed, and no other thickness was tried.", "The remaining notes are on the crystal's structure and ground state.", "r²SCAN puts the magnetic metals Cr, Fe and Co too low in energy beside many of their compounds, so one that has been made can seem unstable, most of all where that element is among its competing phases.", "r²SCAN can give a metal moments that are too large, or that the real one lacks, and can choose the wrong order."], "structure": {"cell": {"a": 5.097, "c": 12.295}, "sites": [["Zr", "6c", 0, 0, 0.3753], ["V", "3a", 0, 0, 0], ["Fe", "9d", 0.5, 0, 0.5]], "relaxed_in": "r²SCAN", "starting_structure": "a guess, made by putting other elements into another crystal's structure, and relaxing or resizing it with learned potentials", "slab": {"atoms": 18, "thickness_A": 10.8, "surface_cell": {"a": 5.05, "b": 5.1, "gamma": 90.0}}}, "values": {"mean_surface_energy_J_per_m2": 2.44, "work_function_eV": [3.26, 3.94], "mean_tensile_surface_stress_averaged_over_directions_N_per_m": 1.5, "outer_atoms_move_out_from_slab_middle_A": [{"Zr": -0.14}, {"Fe": -0.27, "V": -0.02}], "moment_within_spheres_of_topmost_atoms_μB": [{"Zr": 0.66, "Fe": 2.74, "V": 1.17}, {"Zr": 0.41, "Fe": 2.56, "V": 2.18}], "their_moment_within_spheres_in_the_crystal_μB": [{"Zr": 0.41, "Fe": 2.44, "V": 1.37}, {"Zr": 0.41, "Fe": 2.44, "V": 1.37}]}, "ground_state": {"method": "r²SCAN", "program": "dft", "energy_above_hull_meV_per_atom": 5, "magnetic_order": "ferrimagnetic"}, "notes_on_the_results": {"notes": ["The cut breaks 27.2 Zr–Fe (2.96 to 2.97 Å), 11.7 Zr–V (2.99 Å), 7.8 Fe–Fe (2.55 Å), 7.8 V–Fe (2.52 Å) and 7.8 Zr–Zr (3.07 to 3.12 Å) bonds per nm², for the two new faces together.", "Another cut of this face gives 2.4 J/m²."]}, "run_times": {"this_property": ["The learned potential PET-OMat, first guess at the structure, which DFT may not use (6 atoms): 9 s on 4 vCPUs (AMD EPYC).", "The learned potential PET-OMat, screening and relaxations of candidate slabs, 4 runs (at most 96 atoms): from 33 s (1 face) to 3.3 min (12 faces) on 16 vCPUs, summing to 5.6 min.", "r²SCAN relaxation in a fixed cell, 5 runs (spin-polarised, cell with vacuum): from 33 s (18 atoms, 64 k-points, 6 steps) to 5.3 min (36 atoms, 32 k-points, 7 steps) on 16 vCPUs, summing to 12 min.", "r²SCAN single point, 10 runs (spin-polarised): from 33 s (6 atoms, 1,936 k-points) to 5.4 min (36 atoms, 66 k-points, cell with vacuum) on 16 vCPUs, summing to 18 min.", "Together these used 9.4 vCPU-hours.", "These runs were for 5 cuts of its faces together."]}}